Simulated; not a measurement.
{"formula": "La2ZnSn2", "space_group": "C2/m", "property": "relaxed structure and formation energy", "method": {"name": "r²SCAN", "program": "dft", "known_error": "On alloys and other crystals with few anions or none in our tests, it missed measured formation enthalpies by 0.05 eV per atom and volumes by 1.5% on average. Its competing phases and elements may have used any of our builds. Put on one zero, their energies agreed within 0.13 meV per atom in nine of ten, but about one magnetic run in fifty ended in another state."}, "notes": ["The values with spin–orbit coupling rest on a further run, with no atom moved. All the others leave it out.", "The hull is built from a list of measured and predicted phases of these elements, in the same method. Most of those were relaxed by a learned potential and then loosely by DFT, which in a few left the potential's cell as it was.", "The states at the Fermi level are averaged over about 0.1 eV.", "A label such as La1 counts that element's sites, in the structure's order.", "The formation energy is relative to double hcp La, hcp Zn and grey Sn.", "Our list of phases has no other structure of this formula, so none was compared.", "r²SCAN puts grey tin, the reference for Sn, about 0.1 eV per atom too far below white tin, the metal (against the real difference in Mehl et al., arXiv:2010.07168). So a metal's formation energy can be about 0.1 eV too high for each Sn atom, as our fit to measured intermetallics also finds, with a wide scatter. That changes its energy above the hull only where elemental Sn is a competing phase."], "values": {"formation_energy_eV_per_atom": -0.774, "energy_above_hull_meV_per_atom": 55, "cohesive_energy_eV_per_atom": 3.95, "band_gap_eV": 0.0, "states_at_fermi_level_per_eV_per_atom": 0.19, "unenhanced_sommerfeld_coefficient_mJ_per_K2_per_mol_of_atoms": 0.45, "density_g_per_cm3": 6.75, "volume_Å3_per_atom": 28.59, "magnetic_order": "none", "formation_energy_with_spin_orbit_eV_per_atom": -0.777, "band_gap_with_spin_orbit_eV": 0.0, "states_at_fermi_level_with_spin_orbit_per_eV_per_atom": 0.19, "dimensions_of_bonding": 3, "is_polar": false, "nearest_neighbours_Å": {"Zn–Sn": 2.75, "La–Zn": 3.07}, "neighbours": {"La1": "2 Zn at 3.07 and 3.77 Å and 7 Sn at 3.32 to 3.68 Å", "La2": "2 Zn at 3.09 Å, 6 Sn at 3.35 to 3.58 Å and 3 La (2 at 3.67 and 1 at 3.96 Å)", "Zn": "3 Sn (2 at 2.75 and 1 at 2.76 Å) and 4 La (1 at 3.07, 2 at 3.09 and 1 at 3.77 Å)", "Sn1": "2 Zn at 2.75 Å, 1 Sn at 2.87 Å and 6 La at 3.32 to 3.68 Å", "Sn2": "1 Zn at 2.76 Å, 1 Sn at 2.93 Å (Zn–Sn–Sn 96°) and 7 La at 3.34 to 3.58 Å"}, "lowest_mixture_of_other_formulas": [{"formula": "LaZnSn", "space_group": "P6_3/mmc", "share_of_atoms": 0.6, "formation_energy_eV_per_atom": -0.77, "structure_is_from": "the Materials Project"}, {"formula": "LaSn", "space_group": "Cmcm", "share_of_atoms": 0.4, "formation_energy_eV_per_atom": -0.919, "structure_is_from": "the Materials Project"}], "energy_above_that_mixture_meV_per_atom": 55}, "structure": {"cell": {"a": 12.041, "b": 4.692, "c": 11.76, "beta": 120.63}, "sites": [["La", "4i", 0.0613, 0, 0.3535], ["La", "4i", 0.1895, 0, 0.0759], ["Zn", "4i", 0.2238, 0, 0.7255], ["Sn", "4i", 0.3625, 0, 0.4153], ["Sn", "4i", 0.4896, 0, 0.8703]], "relaxed_in": "r²SCAN", "before_relaxation": {"source": "a calculated one from the Alexandria database", "space_group": "C2/m", "cell": {"a": 11.941, "b": 4.733, "c": 11.594, "beta": 119.34}, "sites": [["La", "4i", 0.0619, 0, 0.355], ["La", "4i", 0.1865, 0, 0.0732], ["Zn", "4i", 0.2252, 0, 0.7285], ["Sn", "4i", 0.3621, 0, 0.4143], ["Sn", "4i", 0.493, 0, 0.8687]]}}, "notes_on_the_results": {"notes": ["DFT reaches this structure both by itself and after a learned potential has taken the relaxation's first steps. No distortion of lower symmetry was looked for, except any that an order of spins or orbitals brings, so the crystal may be unstable against one.", "No lower state came from starting with parallel spins.", "It has no gap, as the valence and conduction bands overlap, by at least 0.44 eV.", "With spin–orbit coupling it has no gap, as the valence and conduction bands overlap by at least 0.41 eV. Without it there is none, as they overlap by at least 0.44 eV. The two overlaps come from different k-points, so a change in them needn't all be the coupling's."]}, "run_times": {"relaxation_and_ground_state": ["The learned potential PET-MAD, first guess at the structure, which DFT may not use (10 atoms): 13 s on 4 vCPUs (AMD EPYC).", "r²SCAN single point, 3 runs (10 atoms): from 16 s (144 k-points, light settings) to 27 s (40 k-points, spin-polarised) on 4 vCPUs (AMD EPYC), summing to 61 s.", "r²SCAN single point, 3 runs (10 atoms): from 13 s to 18 s (both of those: 144 k-points, spin-polarised, light settings) on 16 vCPUs, summing to 45 s.", "r²SCAN relaxation, 2 runs (10 atoms): 10 s (72 k-points, 5 steps) and 24 s (128 k-points, 8 steps) on 16 vCPUs (AMD EPYC).", "r²SCAN single point with band energies, 3 runs (10 atoms, 160 k-points): from 12 s (bands at 48 k-points) to 21 s (bands at 252 k-points) on 16 vCPUs, summing to 50 s.", "r²SCAN single point with density of states (10 atoms, 100 k-points, 800-point k-mesh for the density of states): 14 s on 16 vCPUs (AMD EPYC).", "r²SCAN+SOC single point with density of states (10 atoms, 100 k-points, 800-point k-mesh for the density of states): 86 s on 16 vCPUs (Intel Xeon).", "r²SCAN+SOC single point with band energies (10 atoms, 100 k-points, bands at 13 k-points): 20 s on 16 vCPUs (AMD EPYC).", "Together these used 71 vCPU-minutes."]}}